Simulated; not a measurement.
{"property": "core-level binding energies and their shifts (XPS)", "surface": "bare Pt(111)", "species": "GeH4 (germane), after a reaction on the surface. It is split into GeH (bonded to the surface's Pt) and 3 × H (bonded to the surface's Pt). Within the adsorbate 3 Ge–H bonds opened.", "structure_from": "r²SCAN+rVV10 in our DFT code relaxed it, after a search with a learned potential. That search was for the whole adsorbate and met this product on the way, so other products may lie lower, and the barrier to it wasn't calculated. In that functional it lies at -3.71 eV from the clean slab and the free adsorbate.", "series": ["Core levels of the products of the adsorption of the hydrides of Ge, As, Se and Br on bare Pt(111), changing the element", "Core levels of the products of the adsorption of the compounds MH4 on bare Pt(111), changing the central atom M", "Core levels of the products of the adsorption of GeH4 on the close-packed faces of bare metals, changing the metal"], "slab": "The slab was cut from the bulk crystal, with 4 atomic layers. The lowest 2 are held at the bulk's places. Here its cell has 64 Pt, Ge and 4 H in all, on 1.07 nm², which makes 0.94 of the added species per nm².", "definition": "A binding energy is the energy that takes one electron out of that atom's core shell, with the other electrons relaxed and the nuclei held, as in the main line of an X-ray photoelectron spectrum (XPS). It counts from the Fermi level. For a shift from a gas, the clean face's work function is added. A shift is this line less the other, so that a positive one is a higher binding energy. Its initial-state part is the change in the depth of the shell's Kohn–Sham level without a hole, and its final-state part is the rest, which is negative where the hole is better screened. Satellites, multiplets and vibrations are left out.", "method": "Plane-wave PAW DFT in VASP 6.6.1, in r²SCAN, RPBE and PBEsol, all on that one structure, with a cutoff of 450 eV, real-space projectors, Gaussian smearing of 0.15 eV, a Γ-centred 3×3 mesh, and the Coulomb kernel cut off across the vacuum. The PAW files are Pt, Ge_d and H. Each energy is the difference of two self-consistent total energies, with and without the hole (ΔSCF). The hole is spherical and has no spin, and the rest of the core is frozen. The runs have no spin. The electron goes to the Fermi level. Our own classical correction, for a charge and its mirror image with the calculated dipole, takes out the repulsion of the hole's periodic images. Ge's 3d shell is in the valence, so a hole in its 3p shell stands in for one in 3d. Charges are Bader's, from critic2, and count the hole's own. They're only a rough guide to a shift, since a hole makes its atom's basin swell, and the border between two atoms of one element moves easily. So a species' gain of Bader electrons overstates what the hole draws from the slab, most of all where its atom is bonded to the surface. A bond here is a distance within about 0.4 Å of the sum of two covalent radii.", "scale": "The calculation gives only differences, so each functional is made to match one measured line of each element, which no shift depends on: Ge 3d5/2 at 36.85 eV in GeH4 gas (our estimate from the unresolved doublet's 36.9 eV in Perry and Jolly, 1973, on a later calibration); Pt 4f7/2 at 71.07 eV from the Fermi level in platinum (as given by NIST Technical Note 1289).", "known_errors": "Our lab check was on faces of metals, clean and with atoms or small molecules. r²SCAN missed 19 measured shifts of the substrate's own top atoms by 0.07 eV on average, or 20% of their mean size (RPBE by 0.06 eV and PBEsol by 0.06 eV), and by 0.1 at most, and had the right sign in 15 of the 15 of 0.2 eV or more. It missed 34 binding energies by 0.20 eV on average, or 0.05% (RPBE by 0.26 eV and PBEsol by 0.27 eV), and by 0.7 at most. In a change of those from one species or surface to another it missed by 0.29 eV, or 23% of the changes' mean size. That met our own marks. It had no case like this one, with such a species on this sort of substrate, so these values' errors may be larger. On the molecules by which we chose the PAW files, r²SCAN's shifts differed on average from those of all-electron PySCF, whose whole core relaxes, by 0.04 eV for Ge (1%; 5 molecules; 0.10 eV in the final-state part alone) and 0.03 eV for Pt (2%; 3 molecules; 0.05 eV in the final-state part alone). In tests on Al, Cu or Ru, a line moved by 0.02 eV on average and 0.07 at most with the holes twice as far apart, at the same coverage (6 holes, in PBEsol); by 0.01 eV on average and 0.02 at most with a finer k-mesh (6 holes, in PBEsol); by 0.04 eV on average and 0.14 at most with a cutoff of 600 eV and exact projectors (6 holes, in r²SCAN). At the top of a tall species the holes' distance moved one by 0.11 eV. No thicker slab of a metal was tested. No shift of a surface species from a free molecule was checked against measurements, and such a one also has the error of the face's vacuum level. The lines are for this coverage, and include the field of the species in the other cells. In three PBEsol tests outside metals, a quarter of the coverage moved a line by 0.14 to 0.37 eV, or 14 to 27% of the species' change to the vacuum level. A line also depends on its structure: bonds 0.02 Å shorter moved one molecule's Hf 4f by 0.22 eV.", "substrate": {"about": "Its own lines are of a hole in a supercell of 64 atoms of the bulk crystal, at the slab's calculated lattice. The scales' crystals have lattices of their own, so even a pure metal's line can differ a little from the one that sets its scale.", "binding_energy_eV": {"Pt 4f7/2": {"r²SCAN": 71.06, "RPBE": 71.06, "PBEsol": 71.06}}, "clean_face's_work_function_eV": {"r²SCAN": 5.79, "RPBE": 5.53, "PBEsol": 5.84}, "work_function_with_the_species_in_r²SCAN_eV": 5.13}, "lines": [{"line": "Ge 3d5/2", "atom": "Ge1", "which_is": "Ge in GeH, bonded to H, and to 3 Pt of the surface", "atoms_like_it_with_itself": 1, "bond_lengths_ang": {"H": [1.53], "surface Pt": [2.37, 2.37, 2.37]}, "height_over_the_clean_face's_outermost_heavy_atom_ang": 1.8, "binding_energy_eV": {"r²SCAN": 29.41, "RPBE": 29.52, "PBEsol": 29.51}, "shifts": [{"from": "free GeH4's Ge bonded to 4 H", "eV": {"r²SCAN": -1.66, "RPBE": -1.8, "PBEsol": -1.51}, "initial-state_part_in_r²SCAN_eV": 2.11, "final-state_part_in_r²SCAN_eV": -3.77}], "in_r²SCAN": {"bader_charge_without_and_with_the_hole_e": [0.96, 0.66], "species'_gain_of_bader_electrons_with_the_hole": 1.23, "correction_for_the_hole's_images_already_included_eV": 0.0}}, {"line": "Pt 4f7/2", "atom": "Pt2", "which_is": "surface Pt bonded to H and 9 Pt, and to Ge of the species", "atoms_like_it_with_itself": 3, "bond_lengths_ang": {"H": [1.83], "Pt": "2.79 to 2.87", "species Ge": [2.37]}, "height_over_the_clean_face's_outermost_heavy_atom_ang": 0.1, "binding_energy_eV": {"r²SCAN": 71.57, "RPBE": 71.5, "PBEsol": 71.47}, "shifts": [{"from": "the substrate's own line", "eV": {"r²SCAN": 0.51, "RPBE": 0.44, "PBEsol": 0.4}, "initial-state_part_in_r²SCAN_eV": 0.08, "final-state_part_in_r²SCAN_eV": 0.43}], "in_r²SCAN": {"bader_charge_without_and_with_the_hole_e": [-0.18, -0.09], "correction_for_the_hole's_images_already_included_eV": 0.0}}, {"line": "Pt 4f7/2", "atom": "Pt3", "which_is": "surface Pt bonded to H and 9 Pt", "atoms_like_it_with_itself": 6, "bond_lengths_ang": {"H": [1.86], "Pt": "2.68 to 2.86"}, "height_over_the_clean_face's_outermost_heavy_atom_ang": 0.0, "binding_energy_eV": {"r²SCAN": 70.92, "RPBE": 70.89, "PBEsol": 70.88}, "shifts": [{"from": "the substrate's own line", "eV": {"r²SCAN": -0.14, "RPBE": -0.17, "PBEsol": -0.19}, "initial-state_part_in_r²SCAN_eV": -0.34, "final-state_part_in_r²SCAN_eV": 0.2}], "in_r²SCAN": {"bader_charge_without_and_with_the_hole_e": [-0.03, 0.03], "correction_for_the_hole's_images_already_included_eV": 0.0}}], "agreement_of_the_functionals": {"shifts_whose_sign_they_agree_on": 3, "shifts_whose_sign_they_disagree_on": 0, "their_mean_span": "0.15 eV, or 19% of the shifts' mean size"}, "clean_face's_top_atoms'_binding_energies_in_r²SCAN_eV": ["Pt bonded to 9 Pt, 0.0 Å deep: 70.72", "Pt bonded to 12 Pt, 2.3 Å deep: 71.01"], "structure": {"about": "In Å, with z along the outward normal. The atoms with lines are numbered, and the rest of the species and the slab's nearest atoms follow.", "cell_ang": [[11.102, 0.0, 0.0], [-5.551, 9.615, 0.0], [0.0, 0.0, 21.0]], "atoms": ["Ge1 0.00 0.00 0.00", "Pt2 0.00 1.65 -1.71", "Pt3 1.43 4.04 -1.78", "H 0.00 0.00 1.53", "H 0.00 3.27 -0.86", "Pt 1.43 -0.82 -1.71", "Pt -1.42 -0.82 -1.71", "Pt 2.77 6.36 -1.78", "Pt 4.17 4.00 -1.82", "Pt 0.00 6.41 -1.84", "Pt 2.84 1.64 -1.84", "Pt 2.77 4.81 -4.10", "Pt -1.43 4.04 -1.78", "Pt 1.38 2.40 -4.08", "Pt 0.00 4.80 -4.10", "Pt -2.83 1.64 -1.84", "Pt -1.37 2.40 -4.08", "Pt 0.00 0.00 -4.06", "H 2.83 -1.63 -0.86", "H -2.83 -1.63 -0.86"]}, "run_times": ["the ground state of a slab in VASP, in PBEsol and then RPBE and then r²SCAN (69 atoms): 1,485 s on 16 vCPUs (AMD EPYC).", "a core hole of a slab in VASP, in PBEsol and then RPBE and then r²SCAN, 3 runs (69 atoms): 1,760 to 2,212 s each on 16 vCPUs (AMD EPYC)."]}